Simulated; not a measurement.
{"formula": "HgIn4P4S", "space_group": "R3m", "property": "point defect", "of": {"defect": "C on P's site", "site": ["P", "3a", 0, 0, 0.2474]}, "method": {"name": "HSE06 supercell at one k-point, with the atoms held where r²SCAN+rVV10 left them after a search in PBEsol, and corrected for its size", "program": "VASP 6.6.1, with our DFT code for the band gap and the permittivities, and pydefect 0.10.1 for the correction"}, "notes": ["Charges from +1 to −1 were calculated, in a supercell of 70 atoms whose images lie 11.0 Å apart. There, at one mean-value k-point, away from Γ, VASP relaxed twelve defect structures with PBEsol, and then, with r²SCAN+rVV10, the best at each charge that the defect held. A relaxation stops, often at its first step in the second functional, once it is predicted to gain under 4 meV more in the first or 8 meV in the second, and that gain is counted. One that runs out of steps may have up to 50 meV left. The size correction (after Kumagai and Oba) uses a static permittivity of 13.1 to 15.1 by axis. Of three sites it is on the one that is lowest at a charge of −1, by 0.23 and 0.41 eV in PBEsol. Its other charges were started only there, and on another site its levels may differ. Of the four sites that P has, only three were calculated.", "Only the nearest neighbours are listed, so longer bonds may be left out.", "The remaining notes are on the crystal's structure and ground state.", "Without spin–orbit coupling, a narrow gap in r²SCAN+rVV10 of a compound of Sb, Te, Hg or Tl can be too wide as well as too narrow."], "caution": "Some of these results are doubtful; see the notes after them.", "structure": {"cell": {"a": 4.158, "c": 51.099}, "sites": [["Hg", "3a", 0, 0, 0], ["In", "3a", 0, 0, 0.1974], ["In", "3a", 0, 0, 0.3976], ["In", "3a", 0, 0, 0.5969], ["In", "3a", 0, 0, 0.7975], ["P", "3a", 0, 0, 0.0481], ["P", "3a", 0, 0, 0.2474], ["P", "3a", 0, 0, 0.4477], ["P", "3a", 0, 0, 0.8475], ["S", "3a", 0, 0, 0.6455]], "relaxed_in": "r²SCAN+rVV10", "starting_structure": "a calculated one, made by putting other elements into a structure from the Materials Project or the Crystallography Open Database and relaxing it with the learned potential PET-OMat"}, "values": {"host_band_gap_eV": 1.17, "stable_charges": [1, 0, -1], "transition_levels": [{"charges": "+1/0", "above_valence_band_eV": 0.03, "below_conduction_band_eV": 1.14}, {"charges": "0/-1", "above_valence_band_eV": 0.04, "below_conduction_band_eV": 1.13, "kind": "shallow acceptor"}]}, "ground_state": {"method": "r²SCAN+rVV10", "program": "our DFT code", "energy_above_hull_meV_per_atom": 26, "magnetic_order": "none"}, "notes_on_the_results": {"notes": ["VASP then ran HSE06 on three of the defect's structures and on the perfect cell, with the atoms held. Those are the states that were stable in r²SCAN or might become so, and the hybrid hasn't tested any other charge. The valence-band top is the perfect cell's highest level, moved by r²SCAN's step from its k-point to the true top, and the gap of 1.2 eV is HSE06's by our DFT code. These values leave out spin–orbit coupling, which narrows the ground state's gap by 0.04 eV.", "As the Fermi level rises through the gap, the defect's charge goes from +1 to 0, then −1. (+1/0) lies 0.03 eV above the valence-band top and 1.14 eV below the conduction-band bottom. (0/−1) is shallow: no deeper state of its hole was found, and a hydrogen-like model with a calculated band mass of 0.54 free-electron masses binds it by roughly 0.035 eV.", "Counting from the valence-band top, the study from r²SCAN+rVV10's energies, in the same gap, has (0/−1) shallow, about 0.035 eV from the valence-band top by a hydrogen-like model.", "At a charge of −1, it has 4 In at 2.21 Å, where P had 4 In at 2.54 Å. At a charge of +1, it has 4 In at 2.17 to 2.20 Å, where P had 4 In at 2.54 Å, and 2 S atoms have moved 1.0 to 1.1 Å towards the defect's site, and two S have formed a bond of 2.10 Å.", "In HSE06 some of the charge is in a band at a charge of 0, so that state is left out.", "These further numbers aren't settled. A state at a charge of 0 isn't counted, since some of the charge is in a band. If it is counted, then by HSE06's own states, at +1, 0 and −1, the metastable (0/−1) lies 0.00 eV above the valence-band top. The energy of so spread a hole depends on the cell. At its one k-point, the perfect crystal's highest filled level lies 0.19 eV below the valence-band top, and the hole gains up to 0.07 eV by exchange with itself.", "A shallow level's depth isn't the hybrid's own, since the model takes its mass and permittivity from the study in r²SCAN. The level (+1/0) lies so near the valence-band top that the charge +1 may not be stable."], "on_the_method": {"known_error": "Only two deep acceptors' levels were checked, which were 0.06 and 0.13 eV deeper than measured."}}, "run_times": {"this_property": ["Our DFT code, r²SCAN single point, 2 runs (10 atoms): 12 s (49 k-points) and 19 s (196 k-points) on 4 vCPUs (AMD EPYC).", "Our DFT code, r²SCAN single point with band energies, 2 runs (10 atoms, 121 k-points): 11 s (bands at 3 k-points) and 28 s (bands at 72 k-points) on 4 vCPUs (AMD EPYC).", "Our DFT code, HSE06 single point with band energies (10 atoms, 100 k-points, bands at 1 k-point): 29 min on 16 vCPUs (AMD EPYC).", "Our DFT code, r²SCAN single point with band energies (10 atoms, 100 k-points, bands at 4 k-points): 9 s on 4 vCPUs (AMD EPYC).", "Our DFT code, r²SCAN DFPT Γ-point phonons, permittivity and Born charges with their ground state (10 atoms, 121 k-points, 800-point k-mesh for the density and further k-points of its own for the field's response): 1.8 min on 16 vCPUs (AMD EPYC).", "pydefect, finite-size charge corrections, 13 runs: 2 to 4 s each on 4 vCPUs, summing to 37 s.", "Its runs, timed or not, include those on the perfect crystal, and the semilocal search for the defect's structures."]}}